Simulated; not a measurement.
{"formula": "UCm2N4", "space_group": "Pbam", "property": "altermagnetism and spin splitting", "method": {"name": "r²SCAN", "program": "dft", "known_error": "Its classing of a given order agreed with a second analysis for all 137 antiferromagnets in our tests, so it is as sure as the calculated order and structure."}, "notes": ["The values leave out spin–orbit coupling.", "The remaining notes are on the crystal's structure and ground state.", "Nearly all the compounds of Cm from which the hull is built are copies of like elements' compounds, so a missing competing phase is likelier than usual.", "In our tests against measurement, r²SCAN bound U₂N₃ too strongly, by 0.12 to 0.15 eV per atom, though it had UN's formation energy right.", "The gap in r²SCAN is typically 20 to 30% too narrow, by our tests.", "With spin–orbit coupling a gap in r²SCAN is usually too narrow, so it needn't be nearer the real one than the gap without.", "r²SCAN can choose the wrong magnetic order, or give one to a crystal that really has none."], "caution": "The crystal's structure or ground state is in some doubt; see the notes after the results.", "structure": {"cell": {"a": 5.889, "b": 9.944, "c": 3.57}, "sites": [["U", "2a", 0, 0, 0], ["Cm", "4h", 0.0608, 0.3231, 0.5], ["N", "4g", 0.1409, 0.8094, 0], ["N", "4h", 0.2288, 0.0427, 0.5]], "relaxed_in": "r²SCAN", "starting_structure": "a guess, made by putting other elements into another crystal's structure, with its cell estimated from like compounds, by learned potentials and a fit to DFT's volumes"}, "values": {"is_altermagnet": false, "largest_spin_moment_within_a_sphere_μB": 6.34, "best_other_order_less_best_altermagnet_meV_per_magnetic_atom": -4.2}, "ground_state": {"method": "r²SCAN", "program": "dft", "energy_above_hull_meV_per_atom": 0, "magnetic_order": "antiferromagnetic"}, "notes_on_the_results": {"notes": ["In the calculated order, spins are opposed in all of the Cm–Cm pairs at 3.28 Å and in all at 3.57 Å. The real crystal's pattern can be another.", "It isn't an altermagnet, since a translation takes one spin's atoms to the other's, which makes the two spins' bands the same at every k-point. Of the orders that were searched, the best altermagnet lies 4.2 meV per Cm higher. That compares the best order of each sort on the structure and k-points of the search's rougher runs, and so leaves out what each gains by relaxing.", "The remaining notes are on the crystal's structure and ground state.", "The ground state's band edges weren't searched for again with spin–orbit coupling, so its gap with that may be too wide."]}}